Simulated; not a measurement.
{"formula": "Sr2CuInO3S", "space_group": "P4/nmm", "property": "electric field gradients and quadrupole couplings", "method": {"name": "r²SCAN", "program": "dft", "known_error": "In our tests on 74 crystals, 83 quadrupole couplings of various elements lay typically 10% from the measured ones, and within 25% four times in five, though small ones can be far off."}, "notes": ["The gradients are for atoms at rest. Vzz is the tensor's principal value of largest size. A coupling is the size of eQVzz/h, for the isotope's tabulated quadrupole moment Q (Stone, IAEA, INDC(NDS)-0833, 2021). A site's number counts its element's sites in the structure's order.", "Spin–orbit coupling is left out, which can move the gradients at and beside In. In our tests it moved some heavy elements' by next to nothing, and Bi's in Bi₂Se₃ by over half.", "The remaining notes are on the crystal's structure and ground state.", "r²SCAN puts Cu's and Ag's filled d levels too high, so such a compound's gap is typically 0.8 to 1.5 eV too narrow, and can close."], "values": {"sites": {"Sr1": {"Vzz_1e21_V_per_m2": 0.25, "asymmetry": 0.0, "isotope": "87Sr", "quadrupole_coupling_size_MHz": 1.87, "highest_NQR_line_MHz": 0.312}, "Sr2": {"Vzz_1e21_V_per_m2": -7.58, "asymmetry": 0.0, "isotope": "87Sr", "quadrupole_coupling_size_MHz": 55.9, "highest_NQR_line_MHz": 9.31}, "Cu": {"Vzz_1e21_V_per_m2": 1.24, "asymmetry": 0.0, "Vzz_axis": "along c", "isotope": "63Cu", "quadrupole_coupling_size_MHz": 6.57, "highest_NQR_line_MHz": 3.29}, "In": {"Vzz_1e21_V_per_m2": 9.03, "asymmetry": 0.0, "isotope": "115In", "quadrupole_coupling_size_MHz": 169, "highest_NQR_line_MHz": 28.1}, "O1": {"Vzz_1e21_V_per_m2": 1.86, "asymmetry": 0.0, "isotope": "17O", "quadrupole_coupling_size_MHz": 1.15, "highest_NQR_line_MHz": 0.346}, "O2": {"Vzz_1e21_V_per_m2": 6.43, "asymmetry": 0.45, "isotope": "17O", "quadrupole_coupling_size_MHz": 3.98, "highest_NQR_line_MHz": 1.15}, "S": {"Vzz_1e21_V_per_m2": -0.88, "asymmetry": 0.0, "isotope": "33S", "quadrupole_coupling_size_MHz": 1.47, "highest_NQR_line_MHz": 0.735}}}, "structure": {"origin_choice": 2, "cell": {"a": 4.09, "c": 15.52}, "sites": [["Sr", "2c", 0.25, 0.25, 0.1766], ["Sr", "2c", 0.25, 0.25, 0.4132], ["Cu", "2a", 0.75, 0.25, 0], ["In", "2c", 0.25, 0.25, 0.6998], ["O", "2c", 0.25, 0.25, 0.5651], ["O", "4f", 0.75, 0.25, 0.276], ["S", "2c", 0.25, 0.25, 0.9159]], "relaxed_in": "r²SCAN", "starting_structure": "a calculated one from the Materials Cloud three-dimensional crystals database, as copied in the data set Massive Atomic Diversity"}, "ground_state": {"method": "r²SCAN", "program": "dft", "energy_above_hull_meV_per_atom": 68, "magnetic_order": "none"}, "notes_on_the_results": {"notes": ["By Löwdin's projections, Cu's d orbitals hold 9.83 electrons, and dxy + dx²−y² − (dxz + dyz)/2 − dz² is 0.00, with z along the axis of Vzz. These counts move charge from anions to cations, so they compare only between sites with like neighbours, and to about 0.03 electron. A positive imbalance makes Vzz more positive, but uneven p orbitals, which aren't counted, often outweigh it."]}, "run_times": {"this_property": ["r²SCAN single point with electric field gradients (16 atoms, 243 k-points): 14 s on 4 vCPUs (AMD EPYC).", "r²SCAN single point (16 atoms, 243 k-points): 12 s on 4 vCPUs (AMD EPYC).", "Together these used 1.7 vCPU-minutes."]}}